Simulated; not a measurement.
{"formula": "Sr2BN2F", "space_group": "Pnma", "property": "surface energy and band edges", "of": {"face": "(1 0 0)", "termination": "Sr, with F at 0.20 Å beneath it as cut"}, "method": {"name": "r²SCAN on a slab, with HSE06 for the band edges that are marked so", "program": "dft", "known_error": "In our tests on ten faces, ionisation energies were on average 0.4 eV off in HSE06 and 0.8 in r²SCAN, and up to 1.1 and 1.7 too low (MgO), and seven faces' affinities 0.3 and 0.4 eV off on average, and up to 0.9 and 1.2; the surface energy is untested."}, "notes": ["The band edges are the crystal's own, and leave out the face's states in the gap.", "The cut breaks 10.0 Sr–F (2.52 to 2.53 Å) and 10.0 Sr–N (2.77 Å) bonds per nm², for the two new faces together.", "The slab is bare and stoichiometric. A learned potential (PET-OMat) chose its cut and starting positions, from which r²SCAN relaxed it, with its middle held. A reconstruction may have been missed.", "The remaining notes are on the crystal's structure and ground state.", "The gap in r²SCAN is typically 20 to 30% too narrow, by our tests."], "caution": "Some of these results are doubtful; see the notes after them.", "values": {"surface_energy_J_per_m2": 1.04, "ionisation_energy_eV": 3.0, "electron_affinity_eV": -0.05, "ionisation_energy_hse06_eV": 3.46, "electron_affinity_hse06_eV": -0.28, "gap_at_face_eV": 1.74, "empty_surface_states_below_conduction_bottom_eV": 1.31, "tensile_surface_stress_averaged_over_directions_N_per_m": -0.3, "outer_atoms_move_out_from_slab_middle_A": {"Sr": -0.27}}, "structure": {"cell": {"a": 9.865, "b": 3.908, "c": 10.197}, "sites": [["Sr", "4c", 0.0262, 0.25, 0.1616], ["Sr", "4c", 0.1767, 0.25, 0.5201], ["B", "4c", 0.2289, 0.25, 0.8276], ["N", "4c", 0.1472, 0.25, 0.9337], ["N", "4c", 0.3173, 0.25, 0.7293], ["F", "4c", 0.4538, 0.25, 0.1005]], "relaxed_in": "r²SCAN", "starting_structure": "a measured one from the Crystallography Open Database", "slab": {"atoms": 72, "thickness_A": 29.6, "surface_cell": {"a": 3.91, "b": 10.2, "gamma": 90.0}}}, "ground_state": {"method": "r²SCAN", "program": "dft", "energy_above_hull_meV_per_atom": 0, "magnetic_order": "none"}, "notes_on_the_results": {"notes": ["The lowest of the face's empty states lies only 1.26 eV under the vacuum level, and so may reach well outside the face."]}, "run_times": {"this_property": ["The learned potential PET-OMat, first guess at the structure, which DFT may not use (24 atoms): 8 s on 4 vCPUs (AMD EPYC).", "The learned potential PET-OMat, screening and relaxations of candidate slabs, 3 runs (at most 128 atoms): from 1.9 min (1 face) to 7.8 min (14 faces) on 16 vCPUs (Intel Xeon), summing to 12 min.", "r²SCAN relaxation in a fixed cell, 6 runs (cell with vacuum): from 29 s (48 atoms, 10 k-points, 8 steps) to 92 s (144 atoms, 4 k-points, 6 steps) on 16 vCPUs (AMD EPYC), summing to 5.0 min.", "r²SCAN single point, 9 runs (cell with vacuum): from 16 s (48 atoms, 8 k-points) to 80 s (144 atoms, 4 k-points) on 16 vCPUs (AMD EPYC), summing to 5.7 min.", "r²SCAN single point, 3 runs (24 atoms): from 14 s (36 k-points) to 16 s (32 k-points) on 4 vCPUs (AMD EPYC), summing to 45 s.", "r²SCAN single point with band energies, 3 runs (cell with vacuum): from 63 s (72 atoms, 12 k-points, bands at 21 k-points) to 2.8 min (144 atoms, 4 k-points, bands at 12 k-points) on 16 vCPUs (AMD EPYC), summing to 5.0 min.", "r²SCAN single point with band energies, 2 runs (24 atoms, bands at 1 k-point): 13 s (12 k-points) and 23 s (24 k-points) on 4 vCPUs.", "HSE06 single point (24 atoms, 12 k-points): 19 s on 16 vCPUs (AMD EPYC).", "HSE06 single point, 3 runs (cell with vacuum): from 11 min (48 atoms, 8 k-points) to 41 min (96 atoms, 2 k-points) on 16 vCPUs (AMD EPYC), summing to 65 min.", "Together these used 25 vCPU-hours.", "These runs were for 3 cuts of its faces together."]}}